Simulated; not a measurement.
{"material": "amorphous SiO₂/largely crystalline HfO₂ with an oxide layer of 50% Al and 50% Sn", "family": "dipole layers between amorphous silica and largely crystalline hafnia", "design": {"dopant": "Al", "codopant": "Sn", "share": 50}, "added_cations_1e14_per_cm2": {"Al": 3.63, "Sn": 3.63}, "method": "Learned potentials made this structure. NEP89 quenched the two films, and PET-MAD relaxed them, and then, with every mass set to 25 u, melted the middle of the stack at 5000 K, held it at 3200 K for 4.5 ps, cooled it to 1400 K in 9 ps and then to 100 K, and relaxed it. r²SCAN at 500 eV (PAW, Γ point, dipole correction) then relaxed it for up to 12 steps, towards 0.12 eV/Å. Atoms tagged 0 stayed where the potentials put them, and those tagged 2 moved as one body. The undoped stacks' and crystalline oxides' values were calculated beforehand in the DFT code, with the same PAW files. A threshold shift is the vacuum step of a blank, which is the same stack with a layer of HfO₂, less this stack's.", "check_against_measurements": "This method missed its check: for six elements, differences between mean shifts were 0.32 V off, where 0.25 was allowed and predicting no change gives 0.44. That supports a large change's direction, and not its size. The other quantities are unchecked. Measured with Al alone, in other stacks: +40 mV for each 10¹⁴/cm² (Suarez-Segovia et al., IEEE Electron Device Letters), and +0.12 V for 0.56 nm of its oxide (Zheng et al., IEEE Transactions on Electron Devices, 2022). No measured shift was compared for Sn.", "limits": "There is no silicon channel, gate metal or fixed charge, and the layer was put at the interface by hand. The potentials have no explicit long-range electrostatics. PET-MAD's energies favour large dipoles more than r²SCAN's do, so it probably exaggerates differences between layers. The slab's free faces can set its gap. The melt's height is fixed by an assumed volume for each oxide, which the added thickness mostly repeats.", "note": "This is one small glass. Its step scatters from glass to glass by 0.6 to 1.2 V, depending on the layer, so only the mean of many is a prediction. A state's shares are as the DFT code divides it among the atoms, and another division would give other shares.", "zero_of_the_shifts": "The blank only adds HfO₂ to HfO₂, which should shift nothing, yet its vacuum step lies 0.26 ± 0.05 V from that of the stack with no layer, for an unknown cause. So the zero of these shifts is unsure by about that much, and those from the blank were mostly more negative than the measured ones.", "threshold_shift_of_all_cells_V": {"mean": 0.034, "standard_error": 0.079, "cells": 118, "mean_from_the_stack_with_no_layer": 0.298}, "r2SCAN": {"vacuum_step_hafnia_less_silica_eV": -1.013, "slab_gap_eV": 3.255, "highest_filled_state_shares": {"O": 0.96, "Si": 0.0, "Hf": 0.04, "Sn": 0.0, "Al": 0.0}, "lowest_empty_state_shares": {"O": 0.58, "Si": 0.05, "Hf": 0.05, "Sn": 0.3, "Al": 0.02}, "threshold_shift_V": -0.689, "largest_force_left_eV_per_angstrom": 0.089, "dopants": {"Al": {"effective_coordination_number": 4.03, "oxygen_bond_angstrom": 1.775, "share_of_its_oxygens_on_Si": 0.21, "share_of_its_oxygens_on_Hf": 0.86}, "Sn": {"effective_coordination_number": 4.92, "oxygen_bond_angstrom": 2.02, "share_of_its_oxygens_on_Si": 0.5, "share_of_its_oxygens_on_Hf": 0.5}}, "Si_O_Si_bridges": 39, "oxygens_on_one_Si": 18, "O_O_bonds": 0}, "structure_from_the_learned_potentials": {"cell_angstrom": [10.5, 10.5, 29.0], "elements": "O O O O O Si Si Si Si O Si Si O O O O O O O O Si Si O O Si Si O O O O Si O O Si Si O O Si O O Si Si Si Si O Si O O O O O O Si Si O O O Si O O O O O Si O O O O O Si O O Hf O Hf Hf Hf Hf O O O O O O O O O O O Hf O O O O O O O O O O O O O O Hf Hf Hf O O O O O Hf Hf Hf O O O O O Hf Hf Hf Hf Hf Hf O Hf O Hf Hf O O O O O Hf Hf O O Hf O O O Sn O Sn Al O O O O O O O O O Al Sn Al Sn O O Al O O", "tags": "0110100111100100111001010110001111000011111110111000011100000000001110012211112111212112212221211212122112122121212112121221222211221111212221121111111111111111111111", "positions_angstrom": [[1.5, 6.109, 8.777], [0.774, 5.095, 12.247], [9.315, 7.448, 15.232], [9.453, 1.032, 5.45], [3.34, 4.244, 13.239], [4.208, 8.184, 6.456], [9.647, 2.476, 6.245], [9.024, 2.929, 16.835], [5.379, 7.864, 13.831], [3.68, 9.422, 10.653], [7.702, 4.633, 9.799], [3.072, 6.487, 8.644], [7.533, 4.379, 8.147], [10.277, 3.994, 17.13], [8.498, 3.562, 5.832], [2.8, 2.696, 7.77], [2.461, 0.088, 12.622], [0.855, 2.121, 12.308], [10.082, 9.176, 13.418], [9.347, 2.106, 7.808], [7.524, 4.675, 6.56], [9.938, 5.547, 11.398], [7.769, 8.031, 7.889], [6.716, 2.414, 13.101], [6.704, 9.218, 7.919], [0.443, 7.264, 9.06], [3.609, 7.776, 16.622], [3.265, 4.152, 5.685], [8.193, 6.123, 6.176], [9.105, 8.671, 5.649], [1.472, 0.823, 11.526], [7.702, 9.957, 15.265], [2.175, 1.315, 10.118], [3.516, 10.473, 13.842], [9.963, 10.041, 5.962], [0.976, 9.902, 5.442], [5.645, 8.907, 6.734], [2.952, 1.328, 8.634], [2.792, 10.222, 15.346], [0.222, 10.317, 11.274], [10.422, 8.531, 14.836], [2.663, 8.169, 10.656], [9.41, 9.773, 12.089], [7.715, 7.16, 11.665], [10.138, 6.785, 10.362], [2.338, 2.895, 6.213], [8.758, 0.849, 9.972], [3.525, 6.858, 10.151], [7.273, 6.168, 10.374], [3.351, 7.867, 7.809], [0.69, 3.065, 6.081], [9.98, 10.101, 7.584], [4.397, 5.188, 6.324], [4.96, 10.212, 10.043], [5.91, 9.119, 9.33], [0.311, 9.642, 15.958], [5.934, 4.643, 6.12], [2.359, 10.478, 6.058], [3.961, 5.355, 7.892], [3.424, 9.337, 5.636], [2.252, 0.192, 7.69], [2.692, 1.472, 5.463], [4.458, 0.77, 8.898], [8.807, 7.499, 6.782], [10.143, 7.243, 7.646], [4.354, 6.725, 5.709], [1.408, 8.474, 9.611], [9.229, 4.414, 10.441], [6.843, 3.421, 10.45], [9.003, 0.622, 8.366], [7.481, 0.161, 7.936], [5.745, 0.53, 11.179], [3.936, 4.961, 23.129], [5.086, 3.21, 23.554], [4.994, 3.156, 14.203], [7.859, 8.483, 19.427], [0.203, 4.799, 19.166], [10.485, 10.194, 18.104], [10.336, 3.22, 23.558], [4.037, 6.973, 19.2], [2.071, 4.852, 17.835], [4.048, 3.058, 19.31], [2.644, 3.218, 23.504], [1.532, 3.306, 19.907], [5.407, 4.961, 21.74], [1.755, 2.66, 15.446], [1.461, 8.667, 17.871], [5.406, 8.463, 21.737], [10.333, 10.219, 23.552], [5.442, 3.016, 17.475], [7.891, 10.217, 23.503], [7.933, 8.467, 21.546], [5.408, 1.464, 21.735], [7.643, 3.619, 17.439], [2.642, 10.214, 23.5], [6.168, 2.165, 15.59], [1.436, 7.766, 14.787], [2.686, 1.47, 21.545], [3.903, 10.14, 19.169], [2.684, 8.468, 21.54], [9.214, 3.506, 19.553], [5.084, 10.213, 23.55], [5.081, 6.711, 23.552], [1.484, 1.104, 17.683], [7.566, 5.05, 19.167], [1.272, 10.22, 22.027], [2.749, 1.467, 19.279], [7.935, 4.966, 21.548], [10.332, 6.716, 23.554], [8.82, 6.193, 12.417], [7.89, 6.72, 23.503], [8.955, 8.776, 17.756], [6.525, 3.214, 22.028], [8.071, 1.702, 19.429], [1.275, 3.22, 22.029], [2.078, 7.738, 12.087], [6.757, 6.799, 19.947], [7.936, 1.469, 21.547], [6.662, 10.071, 19.982], [7.894, 3.217, 23.504], [5.203, 6.949, 17.452], [3.934, 8.462, 23.126], [9.185, 8.466, 23.131], [3.35, 4.953, 19.438], [6.521, 6.713, 22.028], [9.188, 4.966, 23.132], [2.64, 6.718, 23.496], [3.94, 1.463, 23.128], [1.547, 6.501, 19.899], [2.323, 6.368, 13.469], [6.523, 10.215, 22.028], [0.156, 8.468, 21.741], [4.686, 9.367, 13.672], [6.722, 3.264, 19.932], [4.18, 6.792, 13.749], [7.246, 6.531, 17.371], [9.188, 1.469, 23.132], [2.64, 8.409, 19.444], [0.158, 1.472, 21.741], [2.685, 4.963, 21.543], [1.27, 6.717, 22.024], [1.41, 10.242, 19.882], [5.258, 5.007, 18.297], [0.156, 4.967, 21.739], [7.35, 1.671, 11.22], [9.261, 1.523, 17.672], [1.532, 3.469, 13.504], [2.161, 8.668, 16.206], [9.014, 2.554, 15.257], [6.414, 1.286, 18.197], [6.042, 7.62, 15.304], [3.946, 1.514, 14.098], [9.27, 6.163, 19.224], [6.184, 8.787, 17.886], [8.459, 0.563, 12.608], [9.154, 10.354, 19.63], [3.886, 1.626, 17.308], [5.569, 10.305, 18.609], [7.778, 8.178, 16.216], [2.54, 1.287, 16.252], [7.651, 1.253, 14.551], [8.454, 8.632, 11.387], [1.304, 5.056, 14.811], [1.376, 4.201, 16.347], [4.598, 4.046, 15.883], [6.458, 7.552, 12.638]]}, "structure_after_r2SCAN": {"cell_angstrom": [10.5, 10.5, 29.0], "elements": "O O O O O Si Si Si Si O Si Si O O O O O O O O Si Si O O Si Si O O O O Si O O Si Si O O Si O O Si Si Si Si O Si O O O O O O Si Si O O O Si O O O O O Si O O O O O Si O O Hf O Hf Hf Hf Hf O O O O O O O O O O O Hf O O O O O O O O O O O O O O Hf Hf Hf O O O O O Hf Hf Hf O O O O O Hf Hf Hf Hf Hf Hf O Hf O Hf Hf O O O O O Hf Hf O O Hf O O O Sn O Sn Al O O O O O O O O O Al Sn Al Sn O O Al O O", "tags": "0110100111100100111001010110001111000011111110111000011100000000001110012211112111212112212221211212122112122121212112121221222211221111212221121111111111111111111111", "positions_angstrom": [[1.5, 6.109, 8.777], [0.71, 5.093, 12.104], [9.304, 7.397, 14.997], [9.453, 1.032, 5.45], [3.286, 4.21, 12.991], [4.208, 8.184, 6.456], [9.647, 2.476, 6.245], [8.994, 2.916, 16.564], [5.307, 7.862, 13.626], [3.667, 9.426, 10.618], [7.633, 4.636, 9.77], [3.072, 6.487, 8.644], [7.533, 4.379, 8.147], [10.24, 3.971, 16.866], [8.498, 3.562, 5.832], [2.8, 2.696, 7.77], [2.344, 0.06, 12.503], [0.726, 2.106, 12.187], [10.047, 9.094, 13.171], [9.347, 2.106, 7.808], [7.524, 4.675, 6.56], [9.856, 5.569, 11.324], [7.769, 8.031, 7.889], [6.729, 2.457, 12.958], [6.704, 9.218, 7.919], [0.445, 7.271, 9.037], [3.585, 7.785, 16.425], [3.265, 4.152, 5.685], [8.193, 6.123, 6.176], [9.105, 8.671, 5.649], [1.38, 0.823, 11.422], [7.651, 9.894, 15.037], [2.153, 1.346, 10.076], [3.465, 10.474, 13.658], [9.963, 10.041, 5.962], [0.976, 9.902, 5.442], [5.645, 8.907, 6.734], [2.952, 1.328, 8.634], [2.757, 10.211, 15.153], [0.162, 10.315, 11.089], [10.387, 8.509, 14.609], [2.638, 8.193, 10.6], [9.347, 9.776, 11.906], [7.655, 7.202, 11.508], [10.089, 6.798, 10.297], [2.338, 2.895, 6.213], [8.728, 0.882, 9.951], [3.517, 6.869, 10.147], [7.205, 6.177, 10.261], [3.351, 7.867, 7.809], [0.69, 3.065, 6.081], [9.98, 10.101, 7.584], [4.397, 5.188, 6.324], [4.955, 10.198, 10.024], [5.904, 9.103, 9.32], [0.238, 9.668, 15.683], [5.934, 4.643, 6.12], [2.359, 10.478, 6.058], [3.961, 5.355, 7.892], [3.424, 9.337, 5.636], [2.252, 0.192, 7.69], [2.692, 1.472, 5.463], [4.458, 0.77, 8.898], [8.807, 7.499, 6.782], [10.143, 7.243, 7.646], [4.354, 6.725, 5.709], [1.406, 8.492, 9.537], [9.143, 4.406, 10.421], [6.741, 3.43, 10.38], [9.003, 0.622, 8.366], [7.481, 0.161, 7.936], [5.738, 0.519, 11.156], [3.883, 4.916, 22.811], [5.033, 3.165, 23.236], [4.969, 3.157, 13.962], [7.812, 8.44, 19.13], [0.161, 4.772, 18.895], [10.425, 10.169, 17.814], [10.283, 3.175, 23.24], [4.007, 6.932, 18.949], [2.053, 4.821, 17.574], [4.003, 3.022, 19.058], [2.591, 3.173, 23.187], [1.467, 3.246, 19.6], [5.353, 4.916, 21.422], [1.702, 2.648, 15.202], [1.386, 8.627, 17.579], [5.352, 8.418, 21.42], [10.279, 10.174, 23.235], [5.396, 2.975, 17.238], [7.838, 10.172, 23.186], [7.88, 8.422, 21.228], [5.354, 1.419, 21.417], [7.607, 3.595, 17.138], [2.588, 10.17, 23.183], [6.08, 2.082, 15.363], [1.4, 7.746, 14.594], [2.632, 1.425, 21.228], [3.852, 10.103, 18.834], [2.63, 8.423, 21.223], [9.159, 3.473, 19.252], [5.03, 10.168, 23.233], [5.028, 6.666, 23.235], [1.416, 1.086, 17.412], [7.53, 5.011, 18.866], [1.218, 10.174, 21.71], [2.69, 1.445, 18.995], [7.881, 4.92, 21.23], [10.279, 6.671, 23.236], [8.731, 6.242, 12.311], [7.836, 6.675, 23.186], [8.927, 8.71, 17.476], [6.472, 3.169, 21.71], [8.019, 1.657, 19.128], [1.222, 3.175, 21.712], [1.978, 7.767, 11.988], [6.698, 6.764, 19.63], [7.883, 1.424, 21.229], [6.604, 10.03, 19.676], [7.84, 3.172, 23.187], [5.179, 6.895, 17.207], [3.881, 8.418, 22.808], [9.131, 8.421, 22.814], [3.327, 4.921, 19.172], [6.468, 6.668, 21.711], [9.134, 4.921, 22.814], [2.587, 6.673, 23.179], [3.886, 1.418, 22.811], [1.498, 6.47, 19.59], [2.278, 6.346, 13.288], [6.469, 10.17, 21.71], [0.102, 8.423, 21.424], [4.621, 9.36, 13.48], [6.658, 3.21, 19.599], [4.134, 6.768, 13.542], [7.211, 6.46, 17.082], [9.135, 1.424, 22.815], [2.598, 8.368, 19.124], [0.104, 1.427, 21.424], [2.632, 4.918, 21.226], [1.216, 6.672, 21.707], [1.363, 10.194, 19.577], [5.223, 4.963, 18.042], [0.102, 4.922, 21.422], [7.309, 1.697, 11.137], [9.21, 1.496, 17.379], [1.483, 3.471, 13.301], [2.144, 8.652, 15.966], [8.986, 2.522, 14.992], [6.37, 1.228, 17.894], [5.999, 7.58, 15.068], [3.893, 1.519, 13.852], [9.224, 6.126, 18.928], [6.159, 8.735, 17.602], [8.425, 0.546, 12.497], [9.095, 10.319, 19.333], [3.807, 1.649, 17.042], [5.525, 10.25, 18.3], [7.747, 8.105, 15.954], [2.472, 1.279, 16.005], [7.605, 1.21, 14.392], [8.378, 8.662, 11.183], [1.269, 5.05, 14.615], [1.343, 4.174, 16.12], [4.602, 4.053, 15.628], [6.378, 7.598, 12.429]]}, "run_times": ["melt and quench of 2 cells with the learned potential PET-MAD, 64 runs (166 atoms): 2,218 to 4,771 s each on 4 vCPUs (AMD EPYC, Intel Xeon).", "r²SCAN relaxation, 128 runs (166 atoms): 93 to 1,556 s each on 16 vCPUs (AMD EPYC, Intel Xeon).", "HSE06 single point, 4 runs (166 atoms): 420 to 564 s each on 16 vCPUs (AMD EPYC)."]}